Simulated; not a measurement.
{"property": "core-level binding energies and their shifts (XPS)", "surface": "Si(100)-(2×1), with one NH₂ and one H on each dimer, and every NH₂ on the same side of the row", "species": "SiH2Cl2 (dichlorosilane), adsorbed whole. Its Si is bonded to 1 N of the surface.", "structure_from": "r²SCAN+rVV10 in our DFT code relaxed it, after a search with a learned potential. It's the lowest structure found in which the adsorbate stays whole, but the search also met a lower product of a reaction. In that functional it lies at -0.48 eV from the clean slab and the free adsorbate.", "series": ["Core levels after adsorption of the chlorosilanes on Si(100)-(2×1), with one NH₂ and one H on each dimer, and every NH₂ on the same side of the row, changing the number of Cl", "Core levels after adsorption of the disubstituted silanes, SiH2X2, on Si(100)-(2×1), with one NH₂ and one H on each dimer, and every NH₂ on the same side of the row, changing the group X", "Core levels after adsorption of SiH2Cl2 on Si(100), changing how the surface is ended"], "slab": "The slab was cut from the bulk crystal, with 7 atomic layers and an H-capped back. The lowest 2 layers and their H are held. The top's arrangement is the lowest in DFT of several that annealing with the learned potential PET-MAD-S proposed. Here its cell has 57 Si, 30 H, 4 N and 2 Cl in all, on 1.18 nm², which makes 0.85 of the added species per nm².", "definition": "A binding energy is the energy that takes one electron out of that atom's core shell, with the other electrons relaxed and the nuclei held, as in the main line of an X-ray photoelectron spectrum (XPS). It counts from the clean face's vacuum level, with the substrate's own lines held where they are on the clean face, as spectra are aligned in practice. A measured spectrum counts from the sample's Fermi level, and so lies several eV lower, so it's the distances between the lines here, the substrate's included, that compare with one. A shift is this line less the other, so that a positive one is a higher binding energy. Its initial-state part is the change in the depth of the shell's Kohn–Sham level without a hole, and its final-state part is the rest, which is negative where the hole is better screened. Satellites, multiplets and vibrations are left out.", "method": "Plane-wave PAW DFT in VASP 6.6.1, in r²SCAN, HSE06 and PBEsol, all on that one structure, with a cutoff of 450 eV, real-space projectors, Gaussian smearing of 0.05 eV, a shifted 2×2 mesh, and the Coulomb kernel cut off across the vacuum. The PAW files are Si_GW, H, N_GW and Cl_GW. Each energy is the difference of two self-consistent total energies, with and without the hole (ΔSCF). The hole is spherical and has no spin, and the rest of the core is frozen. The runs have no spin. The electron leaves the slab. Our own classical correction turns the thin slab, with a hole in every cell, into a thick solid with one hole. It treats the hole as a charge in a layered dielectric (after Komsa and Pasquarello, Phys. Rev. Lett. 110, 095505, 2013), whose permittivity is the slab's own answer to a field in r²SCAN. With a hole the bands' fillings are held, with few or no empty bands, so VASP's warnings of too few bands and of their order are expected. The energy is minimised until a step gains under 3 meV, or for at most 16 steps (twice, if those still gain over 30), in PBEsol from the ground state's orbitals, and then in each other functional from the last one's. That aims at the state which grows out of the ground state, though where the hole pulls an empty level down, electrons can drift into it. HSE06 took one point of that mesh, plus r²SCAN's change from there to the whole mesh. Charges are Bader's, from critic2, and count the hole's own. They're only a rough guide to a shift, since a hole makes its atom's basin swell, and the border between two atoms of one element moves easily. So a species' gain of Bader electrons overstates what the hole draws from the slab, most of all where its atom is bonded to the surface. A bond here is a distance within about 0.4 Å of the sum of two covalent radii.", "scale": "The calculation gives only differences, so each functional is made to match one measured line of each element, which no shift depends on: Si 2p3/2 at 107.1 eV in SiH4 gas (our estimate from the 107.3 eV that Ozaki et al., 2016 give for Si 2p, which we take for the doublet's centre); Cl 2p3/2 at 207.39 eV in HCl gas (as given by Beach, 1985); N 1s at 405.52 eV in NH3 gas (as given by Jana and Herbert, 2023).", "known_errors": "Our lab check was on bare and ended faces of Si, Ge, diamond and SiC, small organic molecules on Si and Ge, and bare III–V faces. r²SCAN missed 31 measured shifts between two lines of one element in one sample by 0.12 eV on average, or 25% of their mean size (HSE06 by 0.12 eV and PBEsol by 0.14 eV), and by 0.6 at most, and had the right sign in 24 of the 25 of 0.2 eV or more. It missed 6 distances between lines of unlike elements by 0.17 eV on average, or 0.06% (HSE06 by 0.16 eV and PBEsol by 0.24 eV), and by 0.3 at most. In a change of those from one species or surface to another it missed by 0.23 eV, or 25% of the changes' mean size. That met our own marks. It had no case like this one, with such a species on this sort of substrate, so these values' errors may be larger. On the molecules by which we chose the PAW files, r²SCAN's shifts differed on average from those of all-electron PySCF, whose whole core relaxes, by 0.18 eV for Si (7%; 6 molecules; 0.11 eV in the final-state part alone), 0.09 eV for Cl (3%; 7 molecules; 0.03 eV in the final-state part alone) and 0.04 eV for N (1%; 8 molecules; 0.02 eV in the final-state part alone). In tests on a few insulators and semiconductors, a line moved by 0.03 eV on average and 0.16 at most with the holes twice as far apart, at the same coverage (21 holes, in PBEsol); by 0.03 eV on average and 0.10 at most with a thicker slab (9 holes, in PBEsol); by 0.01 eV on average and 0.08 at most with a finer k-mesh (15 holes, in PBEsol); by 0.03 eV on average and 0.13 at most with a cutoff of 600 eV and exact projectors (9 holes, in r²SCAN). No shift of a surface species from a free molecule was checked against measurements, and such a one also has the error of the face's vacuum level. The lines are for this coverage, and include the field of the species in the other cells. In three PBEsol tests outside metals, a quarter of the coverage moved a line by 0.14 to 0.37 eV, or 14 to 27% of the species' change to the vacuum level. A line also depends on its structure: bonds 0.02 Å shorter moved one molecule's Hf 4f by 0.22 eV.", "substrate": {"about": "Its own lines are of a hole on one atom near the clean slab's middle, which is only 6 Å under its outermost atoms, moved by their initial-state shifts to the mean of that element's atoms there.", "binding_energy_eV": {"Si 2p3/2": {"r²SCAN": 103.25, "HSE06": 103.36, "PBEsol": 103.39}}, "standard_deviation_of_those_atoms'_levels_in_r²SCAN_eV": {"Si": 0.16}, "electronic_permittivity_in_the_slab's_middle_in_r²SCAN": 11.3, "change_of_the_vacuum_level_from_the_clean_face's_in_r²SCAN_eV": 0.64}, "lines": [{"line": "Si 2p3/2", "atom": "Si1", "which_is": "Si in SiH2Cl2, bonded to 2 H and 2 Cl, and to N of the surface", "atoms_like_it_with_itself": 1, "bond_lengths_ang": {"H": [1.48, 1.48], "Cl": [2.08, 2.18], "surface N": [2.11]}, "height_over_the_clean_face's_outermost_heavy_atom_ang": 0.8, "binding_energy_eV": {"r²SCAN": 106.01, "HSE06": 106.09, "PBEsol": 105.83}, "shifts": [{"from": "the substrate's own line", "eV": {"r²SCAN": 2.76, "HSE06": 2.74, "PBEsol": 2.44}, "initial-state_part_in_r²SCAN_eV": 1.28, "final-state_part_in_r²SCAN_eV": 1.48}, {"from": "free SiH2Cl2's Si bonded to 2 H and 2 Cl", "eV": {"r²SCAN": -2.84, "HSE06": -2.79, "PBEsol": -2.91}, "initial-state_part_in_r²SCAN_eV": -1.0, "final-state_part_in_r²SCAN_eV": -1.84}], "in_r²SCAN": {"bader_charge_without_and_with_the_hole_e": [2.76, 1.97], "species'_gain_of_bader_electrons_with_the_hole": 0.32, "correction_for_the_hole's_images_already_included_eV": 2.94}}, {"line": "Cl 2p3/2", "atom": "Cl2", "which_is": "Cl in SiH2Cl2, bonded to Si", "atoms_like_it_with_itself": 1, "bond_lengths_ang": {"Si": [2.18]}, "height_over_the_clean_face's_outermost_heavy_atom_ang": 1.6, "binding_energy_eV": {"r²SCAN": 202.73, "HSE06": 202.71, "PBEsol": 202.73}, "shifts": [{"from": "free SiH2Cl2's Cl bonded to Si", "eV": {"r²SCAN": -3.73, "HSE06": -3.73, "PBEsol": -3.72}, "initial-state_part_in_r²SCAN_eV": -2.04, "final-state_part_in_r²SCAN_eV": -1.69}], "in_r²SCAN": {"bader_charge_without_and_with_the_hole_e": [-0.79, 0.0], "species'_gain_of_bader_electrons_with_the_hole": 0.12, "correction_for_the_hole's_images_already_included_eV": 3.09}}, {"line": "Cl 2p3/2", "atom": "Cl3", "which_is": "Cl in SiH2Cl2, bonded to Si", "atoms_like_it_with_itself": 1, "bond_lengths_ang": {"Si": [2.08]}, "height_over_the_clean_face's_outermost_heavy_atom_ang": 1.7, "binding_energy_eV": {"r²SCAN": 203.8, "HSE06": 203.8, "PBEsol": 203.76}, "shifts": [{"from": "free SiH2Cl2's Cl bonded to Si", "eV": {"r²SCAN": -2.65, "HSE06": -2.64, "PBEsol": -2.7}, "initial-state_part_in_r²SCAN_eV": -1.08, "final-state_part_in_r²SCAN_eV": -1.57}], "in_r²SCAN": {"bader_charge_without_and_with_the_hole_e": [-0.77, 0.01], "species'_gain_of_bader_electrons_with_the_hole": 0.14, "correction_for_the_hole's_images_already_included_eV": 3.09}}, {"line": "N 1s", "atom": "N4", "which_is": "surface N bonded to 2 H and Si, and to Si of the species", "atoms_like_it_with_itself": 1, "bond_lengths_ang": {"H": [1.02, 1.03], "Si": [1.82], "species Si": [2.11]}, "hydrogen_bonds": ["donated to N, 2.22 Å from the H"], "height_over_the_clean_face's_outermost_heavy_atom_ang": 0.0, "binding_energy_eV": {"r²SCAN": 403.18, "HSE06": 403.21, "PBEsol": 403.14}, "in_r²SCAN": {"bader_charge_without_and_with_the_hole_e": [-1.7, -1.47], "correction_for_the_hole's_images_already_included_eV": 2.73}}], "agreement_of_the_functionals": {"shifts_whose_sign_they_agree_on": 4, "shifts_whose_sign_they_disagree_on": 0, "their_mean_span": "0.13 eV, or 4% of the shifts' mean size"}, "clean_face's_top_atoms'_binding_energies_in_r²SCAN_eV": ["N bonded to 2 H and Si, 0.0 Å deep: 402.50", "Si bonded to N and 3 Si, 1.7 Å deep: 103.94", "Si bonded to H and 3 Si, 1.7 Å deep: 103.53", "Si bonded to 4 Si, 2.9 Å deep: 103.11"], "structure": {"about": "In Å, with z along the outward normal. The atoms with lines are numbered, and the rest of the species and the slab's nearest atoms follow.", "cell_ang": [[10.872, 0.0, 0.0], [0.0, 10.872, 0.0], [0.0, 0.0, 23.0]], "atoms": ["Si1 0.00 0.00 0.00", "Cl2 -2.02 0.07 0.79", "Cl3 0.70 1.74 0.90", "N4 1.93 -0.28 -0.82", "H 0.30 -1.27 0.69", "H -0.45 0.12 -1.41", "H 2.36 -0.97 -0.22", "H 2.50 0.57 -0.70", "Si 2.08 -0.81 -2.56", "H -0.62 -3.32 -0.08", "H -1.40 2.63 -1.09", "H -4.15 -0.19 -1.12", "H -1.94 -2.51 -0.64", "Si 0.19 -1.72 -3.66", "N -1.31 -3.29 -0.82", "N 4.11 2.09 -0.86", "Si -1.77 2.97 -2.50", "Si -2.66 1.15 -3.70", "H 3.46 2.85 -0.66", "H 4.08 -2.85 -1.14", "Si 3.74 -2.53 -2.57", "Si 2.93 1.00 -3.80"]}, "run_times": ["the ground state of a slab in VASP, in PBEsol and then r²SCAN, with its answer to a field (93 atoms): 272 s on 16 vCPUs (AMD EPYC).", "the ground state of a slab in VASP, in PBEsol and then r²SCAN and then HSE06 (93 atoms): 513 s on 16 vCPUs (AMD EPYC).", "a core hole of a slab in VASP, in PBEsol and then r²SCAN, 4 runs (93 atoms): 208 to 324 s each on 16 vCPUs (AMD EPYC).", "a core hole of a slab in VASP, in PBEsol and then r²SCAN and then HSE06, 4 runs (93 atoms): 347 to 452 s each on 16 vCPUs (AMD EPYC, Intel Xeon)."]}